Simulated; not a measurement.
{"formula": "Cr3Fe3GeAs2", "space_group": "P-62m", "property": "relaxed structure and formation energy", "method": {"name": "r²SCAN", "program": "dft", "known_error": "On magnetic metals in our tests, it missed measured formation enthalpies by 0.08 eV per atom and volumes by 2% on average. Its competing phases and elements may have used any of our builds. Put on one zero, their energies agreed within 0.13 meV per atom in nine of ten, but about one magnetic run in fifty ended in another state."}, "notes": ["A learned potential took the relaxation's first steps, and DFT finished it. No distortion of lower symmetry was looked for, except any that an order of spins or orbitals brings, so the crystal may be unstable against one.", "The hull is built from a list of measured and predicted phases of these elements, in the same method. Most of those were relaxed by a learned potential and then loosely by DFT, which in a few left the potential's cell as it was.", "In our tests the cohesive energies of 22 transition metals missed by 0.4 eV per atom on average, and a compound carries its elements' errors in proportion.", "The states at the Fermi level are averaged over about 0.1 eV.", "Our list of phases has no other structure of this formula, so none was compared.", "The relaxed crystal is itself among the listed phases, one from the Materials Project.", "r²SCAN puts the magnetic metals Cr, Fe and Co too low in energy beside many of their compounds, so one that has been made can seem unstable, most of all where that element is among its competing phases. In our tests, the formation energies of CoSb, Co₂P, Zr₂Co, HfCo₂, FeGe, FeSi and Cr₃Si lay about 0.1 to 0.2 eV per atom above measured ones, but those of Pt's alloys with Cr or Fe (CrPt₃, FePt, FePt₃ and Fe₃Pt) lay about as far below.", "r²SCAN can give a metal moments that are too large, or that the real one lacks, and can choose the wrong order.", "r²SCAN's large moments on Cr made several metals' volumes over 5% too large in our tests."], "structure": {"cell": {"a": 6.143, "c": 3.919}, "sites": [["Cr", "3f", 0.4227, 0, 0], ["Fe", "3g", 0.7639, 0, 0.5], ["Ge", "1a", 0, 0, 0], ["As", "2d", "1/3", "2/3", 0.5]], "relaxed_in": "r²SCAN", "before_relaxation": {"source": "a calculated one from the Materials Project", "space_group": "P-62m", "cell": {"a": 6.013, "c": 3.769}, "sites": [["Cr", "3f", 0.4207, 0, 0], ["Fe", "3g", 0.7548, 0, 0.5], ["Ge", "1a", 0, 0, 0], ["As", "2d", "1/3", "2/3", 0.5]]}}, "values": {"formation_energy_eV_per_atom": -0.099, "energy_above_hull_meV_per_atom": 114, "cohesive_energy_eV_per_atom": 3.89, "band_gap_eV": 0.0, "states_at_fermi_level_per_eV_per_atom": 0.63, "unenhanced_sommerfeld_coefficient_mJ_per_K2_per_mol_of_atoms": 1.49, "density_g_per_cm3": 7.08, "volume_Å3_per_atom": 14.23, "magnetic_order": "ferrimagnetic", "kind_of_order_is_decided_in_this_method": true, "net_moment_μB_per_formula_unit": 4.69, "dimensions_of_bonding": 3, "is_polar": false, "nearest_neighbours_Å": {"Fe–As": 2.4, "Fe–Ge": 2.44, "Cr–Ge": 2.6}, "neighbours": {"Cr": "1 Ge at 2.60 Å, 4 As at 2.69 Å, 6 Fe (2 at 2.87 and 4 at 2.99 Å) and 4 Cr at 3.18 Å", "Fe": "2 As at 2.40 Å, 2 Ge at 2.44 Å, 2 Fe at 2.51 Å and 6 Cr (2 at 2.87 and 4 at 2.99 Å)", "Ge": "6 Fe at 2.44 Å and 3 Cr at 2.60 Å", "As": "3 Fe at 2.40 Å and 6 Cr at 2.69 Å [AsFe₃Cr₆ tricapped trigonal prism]"}, "shortest_distances_of_other_pairs_Å": {"Ge–Ge": 3.92}, "lowest_mixture_of_other_formulas": [{"formula": "CrAs", "space_group": "P6_3/mmc", "share_of_atoms": 0.444, "formation_energy_eV_per_atom": -0.404, "structure_is_from": "the Materials Project"}, {"formula": "Fe3Ge", "space_group": "Pm-3m", "share_of_atoms": 0.444, "formation_energy_eV_per_atom": -0.075, "structure_is_from": "the Materials Project"}, {"formula": "Cr", "share_of_atoms": 0.111}], "energy_above_that_mixture_meV_per_atom": 114}, "notes_on_the_results": {"notes": ["Through its 4 As, Cr shares edges with 6 Cr, and corners with 8 Cr (Cr–As–Cr 140°). That count leaves out Fe and Ge.", "The formation energy is relative to antiferromagnetic bcc Cr, ferromagnetic bcc Fe, diamond Ge and black As (not its usual form)."]}, "run_times": {"relaxation_and_ground_state": ["The learned potential PET-OMat, first guess at the structure, which DFT may not use (9 atoms): 9 s on 4 vCPUs (AMD EPYC).", "r²SCAN single point, 17 runs (9 atoms, spin-polarised): from 10 s (96 k-points) to 51 s (896 k-points) on 4 vCPUs (AMD EPYC), summing to 7.5 min.", "r²SCAN single point, 12 runs (spin-polarised): from 13 s (9 atoms, 490 k-points, light settings) to 49 s (18 atoms, 198 k-points, light settings) on 16 vCPUs (AMD EPYC), summing to 4.3 min.", "r²SCAN relaxation, 11 runs (spin-polarised): from 16 s (9 atoms, 360 k-points, 5 steps) to 76 s (9 atoms, 396 k-points, 8 steps) on 16 vCPUs (AMD EPYC), summing to 7.8 min.", "r²SCAN single point with band energies (9 atoms, 832 k-points, bands at 168 k-points, spin-polarised): 19 s on 16 vCPUs (AMD EPYC).", "Together these used 3.8 vCPU-hours."]}}